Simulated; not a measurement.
{"formula": "Ba2GaSbO6", "space_group": "Fm-3m", "property": "band gap under pressure", "method": {"name": "r²SCAN, from cells of slightly less and more volume with the shape and atoms relaxed, at 0 K", "program": "dft", "known_error": "In our tests of r²SCAN on nine mostly stiff crystals without moments, the gap's dE/d ln V was on average 1.0 eV from the measured one and its dE/dP 7 meV per GPa, though a soft crystal's error per GPa can be many times that."}, "notes": ["The slopes leave out spin–orbit coupling, which can change them.", "The remaining notes are on the crystal's structure and ground state.", "The gap in r²SCAN is typically 20 to 30% too narrow, by our tests."], "structure": {"cell": {"a": 8.059}, "sites": [["Ba", "8c", 0.25, 0.25, 0.25], ["Ga", "4a", 0, 0, 0], ["Sb", "4b", 0.5, 0.5, 0.5], ["O", "24e", 0.2513, 0, 0]], "relaxed_in": "r²SCAN", "starting_structure": "a calculated one from the Alexandria database"}, "values": {"gap_slope_with_pressure_meV_per_GPa": 72.3, "gap_slope_with_log_volume_eV": -11.5, "least_direct_gap_slope_with_log_volume_eV": -11.5, "hydrostatic_bulk_modulus_GPa": 159}, "ground_state": {"method": "r²SCAN", "program": "dft", "energy_above_hull_meV_per_atom": 0, "band_gap_eV": 1.15, "band_gap_with_spin_orbit_eV": 1.15, "magnetic_order": "none"}, "notes_on_the_results": {"notes": ["With 2% less and more volume (steps of 0.02 in ln V), and the shape and atoms relaxed, the pressure changes by +3.33 and −3.02 GPa, which is a bulk modulus of 159 GPa.", "The r²SCAN gap changes by +234 meV when squeezed and by −226 meV when stretched, so dE/d ln V is −11.48 eV and dE/dP is 72.3 meV per GPa.", "The gap stays direct, so the least direct gap has nearly the same slope."]}, "run_times": {"this_property": ["r²SCAN relaxation in a fixed cell, 3 runs (10 atoms, 7×7×7 k-mesh): from 8 s (1 step) to 13 s (3 steps) on 4 vCPUs (AMD EPYC), summing to 34 s.", "r²SCAN single point with band energies, 3 runs (10 atoms, bands at 22 k-points): from 7 s (4×4×4 k-mesh) to 8 s (6×6×6 k-mesh) on 4 vCPUs (AMD EPYC), summing to 22 s.", "Together these used 3.7 vCPU-minutes."]}}